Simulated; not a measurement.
{"formula": "NpIClF", "space_group": "R3m", "property": "Bader charges", "method": {"name": "r²SCAN+rVV10, with Bader's analysis of the density", "program": "our DFT code", "known_error": "In our tests on over 100 crystals, our DFT code's and VASP's mean charges of an element differed by 0.01 e in the median, and by about 0.3 e at most, in perchlorates, where our DFT code's match a calculation with all the electrons."}, "notes": ["A Bader charge is not an oxidation state: in a salt it's usually smaller, and in an alloy it also counts how the atoms share the space.", "Our own script averages the atoms' charges, and gives any maximum of the density on a bond between two like atoms of a non-metal or metalloid to those atoms.", "The values leave out spin–orbit coupling.", "The remaining notes are on the crystal's structure and ground state.", "A partly filled 5f shell has several states in r²SCAN, and a calculation can end in one that is up to 0.1 eV per atom above the lowest, with another gap and another ranking of the magnetic orders.", "The ground state's moments on neptunium are the spins alone, without the orbital moments that spin–orbit coupling brings. The real moments on neptunium, and their order, may be quite different, or they may vanish.", "r²SCAN puts the filled 5f levels of neptunium too high and the empty ones too low, so the real gap may be much wider than r²SCAN's, as it was by 1.5 to 2 eV in our tests of three dioxides.", "With spin–orbit coupling a gap in r²SCAN+rVV10 is usually too narrow, so it needn't be nearer the real one than the gap without.", "r²SCAN+rVV10 can choose the wrong magnetic order, or give one to a crystal that really has none."], "caution": "The crystal's structure or ground state is in some doubt; see the notes after the results.", "values": {"mean_charges_e": {"Np": 2.11, "I": -0.59, "Cl": -0.72, "F": -0.81}, "mean_basin_volumes_Å3": {"Np": 19.8, "I": 43.9, "Cl": 30.8, "F": 11.5}}, "structure": {"cell": {"a": 4.17, "c": 21.192}, "sites": [["Np", "3a", 0, 0, 0], ["I", "3a", 0, 0, 0.4389], ["Cl", "3a", 0, 0, 0.254], ["F", "3a", 0, 0, 0.667]], "relaxed_in": "r²SCAN+rVV10", "starting_structure": "a calculated one from the Alexandria database"}, "ground_state": {"method": "r²SCAN+rVV10", "program": "our DFT code", "energy_above_hull_meV_per_atom": 0, "magnetic_order": "ferromagnetic", "kind_of_order_is_decided_in_this_method": false}, "notes_on_the_results": {"notes": ["The remaining notes are on the crystal's structure and ground state.", "The magnetic order is undecided, since the lowest states are too close to rank with confidence."]}, "run_times": {"this_property": ["Our DFT code, r²SCAN+rVV10 single point with Bader charges (4 atoms, 392 k-points, spin-polarised): 75 s on 4 vCPUs (Intel Xeon)."]}}